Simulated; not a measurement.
{"formula": "NiRh4Pd", "space_group": "P4/mmm", "property": "electric field gradients and quadrupole couplings", "method": {"name": "r²SCAN", "program": "our DFT code", "known_error": "In our tests on 74 crystals, none a known magnet or with a U, 83 quadrupole couplings lay typically 10% from the measured ones, but small ones can be far off, and in four salts with nearly degenerate d orbitals Fe's Mössbauer splittings were mostly 1.6 to 3 times too large."}, "notes": ["The gradients are for atoms at rest. Vzz is the tensor's principal value of largest size. A coupling is the size of eQVzz/h, for the isotope's tabulated quadrupole moment Q (Stone, IAEA, INDC(NDS)-0833, 2021). A site's number counts its element's sites in the structure's order.", "The gradient at Pd is what is left of large parts that cancel. In our repeats of gradients over 0.3 × 10²¹ V/m² that passed our other checks, our DFT code's and VASP's sizes differed by over a quarter at 3 of 36 sites of Pd and 12 of 55 of Pt.", "The gradient at Ni is less sure than the known error says. In our repeats of gradients over 0.3 × 10²¹ V/m² that passed our other checks, our DFT code's and VASP's sizes differed by over a quarter at 17 of 48 sites of Ni and 12 of 44 of Ir, against 4% of all others.", "The gradients are those of the magnetic state, whose order, uneven filling of the orbitals or slight distortion can give a site a gradient or an asymmetry that the structure's symmetry forbids. Where it makes a site's atoms differ, the largest is given. An NQR line leaves out the hyperfine field of that order, which would split it.", "The remaining notes are on the crystal's structure and ground state.", "r²SCAN can give a metal moments that are too large, or that the real one lacks, and can choose the wrong order."], "caution": "Some of these results are doubtful; see the notes after them.", "values": {"sites": {"Ni": {"Vzz_1e21_V_per_m2": -3.3, "asymmetry": 0.0, "Vzz_axis": "along c", "isotope": "61Ni", "quadrupole_coupling_size_MHz": 12.9, "highest_NQR_line_MHz": 6.47}, "Rh1": {"Vzz_1e21_V_per_m2": -0.65, "asymmetry": 0.0}, "Rh2": {"Vzz_1e21_V_per_m2": -0.18, "asymmetry": 0.0}, "Pd": {"Vzz_1e21_V_per_m2": 2.08, "asymmetry": 0.0, "isotope": "105Pd", "quadrupole_coupling_size_MHz": 33.2, "highest_NQR_line_MHz": 9.95}}}, "structure": {"cell": {"a": 2.684, "c": 11.266}, "sites": [["Ni", "1a", 0, 0, 0], ["Rh", "2g", 0, 0, 0.3225], ["Rh", "2h", 0.5, 0.5, 0.1572], ["Pd", "1d", 0.5, 0.5, 0.5]], "relaxed_in": "r²SCAN", "starting_structure": "a calculated one from the Alexandria database"}, "ground_state": {"method": "r²SCAN", "program": "our DFT code", "energy_above_hull_meV_per_atom": 71, "magnetic_order": "ferromagnetic", "kind_of_order_is_decided_in_this_method": false}, "notes_on_the_results": {"notes": ["By Löwdin's projections, Ni's d orbitals hold 8.69 electrons, and dxy + dx²−y² − (dxz + dyz)/2 − dz² is −0.08, with z along the axis of Vzz. These counts move charge from anions to cations, so they compare only between sites with like neighbours, and to about 0.03 electron. A positive imbalance makes Vzz more positive, but uneven p orbitals, which aren't counted, often outweigh it.", "At Rh1, Rh2 and Pd, a coarser mesh of k-points may change the gradient by up to a quarter, or by 0.04 × 10²¹ V/m² where it is small.", "The remaining notes are on the crystal's structure and ground state.", "The magnetic order is undecided, since the lowest states are too close to rank with confidence."]}, "run_times": {"this_property": ["Our DFT code, r²SCAN single point with electric field gradients, 2 runs (6 atoms, spin-polarised): 42 s (2,312 k-points) and 1.9 min (4,500 k-points) on 16 vCPUs (Intel Xeon).", "Our DFT code, r²SCAN single point (6 atoms, 1,296 k-points, spin-polarised): 72 s on 4 vCPUs (AMD EPYC).", "Together these used 47 vCPU-minutes."]}}